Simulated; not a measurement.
{"material": "amorphous As₃₁Te₆₉", "family": "selector and phase-change alloys", "design": {"base": "Te", "second": "As", "second_percent": 31, "third": null, "third_percent": 0, "fourth": null, "fourth_percent": 0}, "nominal_atomic_percent": {"As": 31.0, "Te": 69.0}, "method": "One cell of this glass, which learned potentials quenched from the melt and DFT then relaxed. One cell's values scatter about the glass's. The melts were cooled under a load, which was chosen to bring six trial glasses near their measured densities. So fast a quench leaves more disorder than a real glass has, and the composition may really crystallise or unmix. VASP then calculated the cells in r²SCAN+rVV10 at one k-point, without spin. A cell counts as relaxed if no force is over 0.15 eV/Å. A learned potential proposes how the ions follow a strain or a field, and directions in which it slides are pinned. That can leave one cell's modulus a fifth too high. The moduli are Voigt's averages, an upper bound. Neighbours are counted within 0.4 Å of the sum of their covalent radii but not across four-membered rings, and their means are over the atoms. The mean bond length averages each kind of bond's median. The formation energy is from the elements' crystals and molecules, whose runs had their own cutoff and k-meshes, with no correction. The electrons' responses are plain r²SCAN's. The spectrum is of independent electrons on a finer mesh, with the empty bands raised by HSE06's shift. Tauc's line is fitted where α is 100,000 to 400,000 per cm. The index is at 1550 nm, from that spectrum alone. The index leaves out the defects' absorption, below the Tauc gap or under 0.25 eV in r²SCAN. A nearly gapless cell's index can be a fifth from the others'.", "check_against_measurements": {"summary": "Against measurements on chalcogenide films and glasses, this method's mean error, and its root-mean-square error in a change, were: density 3% low and 4% (32 cases, and 1 with no value); Young's modulus 14% low and 20% (32 cases); index 7% high and 11% (18 cases); dielectric constant κ 4% high and 24% (8 cases, and 2 with no value); Tauc gap 22% low and 29% (27 cases). Over amorphous materials of all sorts, they were 1% high and 2% for 50 bond lengths, and 1% high and 13% for 53 coordination numbers. Between like materials the Tauc gap did no better than predicting no change. There were too few cases to judge dielectric constant κ. No formation energy or thermal conductivity was compared.", "properties": {"density": {"bar": "met", "least_change_taken_as_resolved": "10%"}, "Young's modulus": {"bar": "missed, with an error in a change of 20%, against a bar of 13% and 44% for predicting no change", "least_change_taken_as_resolved": "22%"}, "refractive index": {"bar": "missed, with an error in a change of 11%, against a bar of 3.5% and 22% for predicting no change", "least_change_taken_as_resolved": "13%"}, "mean bond length": {"bar": "missed, with an error in a change of 2.7% among films, against a bar of 2% and 22% for predicting no change", "least_change_taken_as_resolved": "4%"}, "mean coordination number": {"bar": "missed, with an error in a change of 13% (15% among films), against a bar of 10% and 69% for predicting no change", "least_change_taken_as_resolved": "17%"}}, "failed": {"Tauc gap, between like materials": "an error in a change of 29%, against a bar of 9% and 24% for predicting no change"}}, "atoms_in_the_cell": {"As": 30, "Te": 67}, "density_g_per_cm3": 5.546, "youngs_modulus_gpa": 21.267, "mean_coordination": 2.371, "mean_bond_length_angstrom": 2.694, "formation_energy_ev_per_atom": 0.119, "refractive_index": 4.502, "tauc_gap_ev": 0.752, "bulk_modulus_gpa": 15.776, "shear_modulus_gpa": 8.338, "hse06_gap_between_levels_at_gamma_ev": 0.285, "failures": ["It gave no response to a field. Its gap in r²SCAN is under 0.25 eV, which is too narrow for a finite field."], "structure_from_the_learned_potential": {"cubic_cell_side_angstrom": 14.627, "positions_angstrom": {"As": [[14.291, 2.977, 13.336], [3.257, 4.136, 13.765], [6.152, 13.149, 14.613], [13.53, 0.584, 6.143], [7.829, 5.819, 12.82], [4.26, 6.301, 11.064], [9.155, 12.954, 9.682], [0.845, 0.86, 7.725], [7.919, 13.296, 12.906], [13.757, 11.833, 7.425], [7.264, 11.512, 10.32], [6.63, 7.096, 4.648], [9.829, 13.981, 14.377], [5.899, 8.113, 10.983], [6.48, 10.668, 8.14], [4.499, 8.245, 3.918], [13.243, 14.112, 1.103], [4.83, 0.897, 7.51], [5.322, 9.532, 12.899], [9.764, 5.128, 1.485], [7.308, 0.918, 12.02], [13.898, 6.512, 11.462], [13.478, 10.474, 9.46], [3.043, 6.556, 13.244], [12.628, 5.597, 9.524], [4.819, 0.764, 11.835], [0.565, 0.295, 2.479], [11.021, 7.351, 13.796], [7.792, 1.391, 6.141], [6.218, 6.843, 7.083]], "Te": [[0.368, 7.206, 0.192], [14.426, 2.135, 4.178], [9.002, 3.69, 13.921], [8.033, 8.56, 7.938], [11.205, 6.422, 4.101], [6.813, 10.532, 1.744], [4.231, 14.04, 9.642], [3.05, 11.43, 6.913], [9.686, 12.582, 7.113], [9.383, 6.14, 10.669], [0.687, 4.612, 6.707], [4.388, 9.432, 9.171], [10.352, 5.75, 6.682], [13.661, 6.797, 7.413], [1.128, 3.841, 0.742], [7.768, 4.711, 7.068], [3.983, 13.074, 2.789], [12.376, 1.829, 0.284], [7.857, 0.591, 9.45], [0.424, 9.818, 13.751], [6.124, 4.413, 1.157], [12.122, 9.797, 5.592], [3.349, 0.87, 1.461], [2.711, 0.726, 5.925], [0.803, 8.628, 9.475], [11.065, 11.188, 2.802], [3.077, 7.135, 5.87], [10.038, 2.086, 4.878], [6.056, 1.151, 0.499], [0.517, 12.917, 4.204], [5.926, 4.364, 11.705], [0.577, 10.164, 5.992], [8.042, 3.93, 3.109], [12.521, 8.074, 1.232], [0.017, 11.216, 2.138], [12.157, 5.09, 12.999], [4.186, 13.069, 12.905], [10.834, 11.494, 0.018], [10.985, 2.061, 11.57], [14.09, 3.453, 9.228], [4.468, 4.239, 5.416], [4.824, 7.722, 0.111], [5.841, 1.825, 4.39], [4.852, 10.693, 4.904], [8.443, 8.964, 4.85], [7.463, 13.43, 5.741], [11.953, 4.135, 2.579], [9.169, 9.858, 11.03], [2.727, 11.226, 1.153], [1.02, 6.274, 4.256], [12.162, 12.968, 11.856], [2.175, 9.988, 11.596], [11.953, 2.455, 7.164], [8.514, 8.376, 2.084], [12.307, 0.26, 9.858], [8.692, 14.566, 2.092], [7.861, 9.942, 13.687], [3.836, 5.145, 2.584], [2.015, 3.765, 11.452], [11.603, 9.06, 8.255], [4.707, 3.384, 8.273], [14.514, 13.331, 13.405], [0.925, 13.101, 8.905], [12.246, 8.561, 11.799], [9.308, 3.493, 9.803], [11.043, 13.879, 3.562], [1.133, 1.065, 12.223]]}}, "structure_relaxed_by_dft": {"cubic_cell_side_angstrom": 14.786, "positions_angstrom": {"As": [[14.39, 2.964, 13.59], [3.194, 4.254, 13.844], [6.215, 13.334, 14.587], [13.667, 0.607, 5.956], [7.949, 5.888, 12.94], [4.384, 6.294, 11.2], [9.336, 12.983, 9.607], [0.799, 1.004, 7.575], [8.046, 13.493, 12.941], [13.931, 12.018, 7.522], [7.38, 11.695, 10.413], [6.77, 7.252, 4.777], [9.862, 14.172, 14.606], [6.034, 8.119, 11.31], [6.638, 10.59, 8.285], [4.645, 8.441, 4.011], [13.514, 14.136, 1.105], [4.854, 0.925, 7.495], [5.253, 9.598, 13.132], [9.72, 5.272, 1.571], [7.452, 0.919, 11.958], [13.902, 6.49, 11.652], [13.642, 10.611, 9.597], [3.006, 6.671, 13.279], [12.748, 5.602, 9.552], [4.931, 0.715, 11.649], [0.696, 0.235, 2.425], [11.098, 7.431, 14.007], [7.892, 1.42, 6.084], [6.354, 6.763, 7.263]], "Te": [[0.368, 7.35, 0.041], [14.538, 2.148, 3.99], [9.044, 3.786, 14.207], [8.162, 8.436, 8.226], [11.42, 6.49, 4.198], [6.554, 10.505, 2.138], [4.481, 14.038, 9.544], [3.153, 11.355, 7.153], [9.624, 12.581, 7.028], [9.61, 6.052, 10.847], [0.487, 4.691, 6.559], [4.576, 9.407, 9.388], [10.551, 5.733, 6.782], [13.782, 6.888, 7.497], [1.171, 3.878, 0.765], [7.972, 4.687, 7.196], [4.098, 13.305, 2.801], [12.543, 1.706, 0.325], [8.133, 0.517, 9.424], [0.511, 10.003, 13.85], [6.176, 4.641, 1.24], [12.319, 9.969, 5.637], [3.511, 0.891, 1.377], [2.765, 0.629, 5.901], [0.736, 8.721, 9.661], [10.998, 11.23, 2.739], [3.178, 7.226, 5.942], [10.115, 2.089, 4.659], [6.151, 1.14, 0.322], [0.583, 13.032, 4.194], [6.092, 4.393, 11.833], [0.606, 10.301, 6.162], [7.989, 4.167, 3.306], [12.725, 8.147, 1.169], [0.277, 11.298, 2.114], [12.102, 5.11, 13.143], [4.249, 13.251, 12.85], [10.866, 11.69, 0.011], [11.023, 2.042, 11.881], [14.175, 3.45, 9.155], [4.553, 4.374, 5.558], [4.684, 7.772, 0.152], [5.902, 1.91, 4.424], [4.921, 10.899, 5.035], [8.586, 9.058, 5.175], [7.428, 13.616, 5.736], [11.924, 4.237, 2.575], [9.06, 9.984, 11.473], [3.005, 11.347, 1.186], [1.011, 6.557, 4.362], [12.434, 13.118, 12.037], [2.235, 10.111, 11.628], [11.968, 2.444, 6.887], [8.486, 8.552, 2.368], [12.667, 0.401, 10.262], [8.633, 14.529, 2.134], [7.734, 10.147, 14.005], [3.899, 5.276, 2.686], [1.898, 3.868, 11.559], [11.749, 9.303, 8.318], [4.769, 3.348, 8.434], [14.77, 13.484, 13.613], [0.71, 13.558, 8.995], [12.311, 8.566, 11.934], [9.461, 3.397, 9.941], [11.026, 13.92, 3.547], [1.197, 1.223, 12.381]]}}, "run_times": ["melt and quench on a learned NEP in LAMMPS, and an anneal on PET-MAD-S 1.6, 6 runs (97 to 103 atoms): 899 to 994 s each on 4 vCPUs (AMD EPYC).", "r²SCAN+rVV10 relaxation in VASP, 6 runs (97 to 103 atoms): 755 to 2,173 s each on 16 vCPUs (AMD EPYC, Intel Xeon).", "a step, with no result, 4 runs: 63 to 133 s each on 16 vCPUs (AMD EPYC, Intel Xeon).", "r²SCAN+rVV10 elastic constants in VASP, 6 runs (97 to 103 atoms): 887 to 1,530 s each on 16 vCPUs (AMD EPYC, Intel Xeon).", "HSE06 levels in VASP, 4 runs (97 to 103 atoms): 192 to 306 s each on 16 vCPUs (AMD EPYC, Intel Xeon).", "r²SCAN optical spectrum in VASP, 4 runs (97 to 103 atoms): 435 to 1,107 s each on 16 vCPUs (AMD EPYC, Intel Xeon)."]}